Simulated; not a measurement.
{"formula": "BaInGa2Ge", "space_group": "Imm2", "property": "relaxed structure and formation energy", "method": {"name": "r²SCAN", "program": "dft", "known_error": "On alloys and other crystals with few anions or none in our tests, it missed measured formation enthalpies by 0.05 eV per atom and volumes by 1.5% on average. Its competing phases and elements may have used any of our builds. Put on one zero, their energies agreed within 0.13 meV per atom in nine of ten, but about one magnetic run in fifty ended in another state."}, "notes": ["A learned potential took the relaxation's first steps, and DFT finished it. No distortion of lower symmetry was looked for, except any that an order of spins or orbitals brings, so the crystal may be unstable against one.", "The hull is built from a list of measured and predicted phases of these elements, in the same method. Most of those were relaxed by a learned potential and then loosely by DFT, which in a few left the potential's cell as it was.", "The states at the Fermi level are averaged over about 0.1 eV.", "A label such as Ga1 counts that element's sites, in the structure's order.", "Our list of phases has no other structure of this formula, so none was compared."], "values": {"formation_energy_eV_per_atom": -0.429, "energy_above_hull_meV_per_atom": 71, "cohesive_energy_eV_per_atom": 3.23, "band_gap_eV": 0.0, "states_at_fermi_level_per_eV_per_atom": 0.23, "unenhanced_sommerfeld_coefficient_mJ_per_K2_per_mol_of_atoms": 0.54, "density_g_per_cm3": 6.25, "volume_Å3_per_atom": 24.67, "magnetic_order": "none", "dimensions_of_bonding": 3, "is_polar": true, "nearest_neighbours_Å": {"Ga–Ge": 2.56, "Ga–Ga": 2.72, "In–Ga": 2.77, "Ba–Ga": 3.49}, "neighbours": {"Ba": "8 Ga (2 at 3.49, 2 at 3.66 and 4 at 3.69 Å), 4 In (2 at 3.57 and 2 at 3.59 Å) and 4 Ge at 3.61 Å [1 more Ge at 4.11 Å]", "In": "2 Ga at 2.77 Å, 2 Ge at 2.78 Å and 4 Ba (2 at 3.57 and 2 at 3.59 Å) [4 more Ga at 3.42 Å]", "Ga1": "1 Ge at 2.56 Å, 2 Ga at 2.72 Å, 2 In at 2.77 Å and 4 Ba at 3.69 Å", "Ga2": "2 Ga at 2.72 Å, 2 Ge at 2.82 Å, 4 In at 3.42 Å and 4 Ba (2 at 3.49 and 2 at 3.66 Å)", "Ge": "3 Ga (1 at 2.56 and 2 at 2.82 Å), 2 In at 2.78 Å and 4 Ba at 3.61 Å [1 more Ba at 4.11 Å]"}, "lowest_mixture_of_other_formulas": [{"formula": "BaGa2Ge2", "space_group": "Pnma", "share_of_atoms": 0.5, "formation_energy_eV_per_atom": -0.49, "structure_is_by_analogy": true}, {"formula": "BaGa4", "space_group": "I4/mmm", "share_of_atoms": 0.25, "formation_energy_eV_per_atom": -0.509, "structure_is_from": "the Materials Project"}, {"formula": "BaIn4", "space_group": "I4/mmm", "share_of_atoms": 0.25, "formation_energy_eV_per_atom": -0.513, "structure_is_from": "the Materials Project"}], "energy_above_that_mixture_meV_per_atom": 71}, "structure": {"cell": {"a": 4.752, "b": 4.917, "c": 10.558}, "sites": [["Ba", "2a", 0, 0, 0], ["In", "2b", 0, 0.5, 0.2482], ["Ga", "2a", 0, 0, 0.3683], ["Ga", "2b", 0, 0.5, 0.7426], ["Ge", "2a", 0, 0, 0.6111]], "relaxed_in": "r²SCAN", "before_relaxation": {"source": "a calculated one from the Alexandria database", "space_group": "Imm2", "cell": {"a": 4.658, "b": 5.074, "c": 10.831}, "sites": [["Ba", "2a", 0, 0, 0], ["In", "2b", 0, 0.5, 0.2503], ["Ga", "2a", 0, 0, 0.3659], ["Ga", "2b", 0, 0.5, 0.7353], ["Ge", "2a", 0, 0, 0.6062]]}}, "notes_on_the_results": {"notes": ["The formation energy is relative to bcc Ba, tetragonal In, α-Ga and diamond Ge.", "No moments survive from a start with parallel spins."]}, "run_times": {"relaxation_and_ground_state": ["The learned potential PET-MAD, first guess at the structure, which DFT may not use (5 atoms): 11 s on 4 vCPUs (Intel Xeon).", "r²SCAN single point, 4 runs (5 atoms): from 11 s (75 k-points, spin-polarised) to 20 s (768 k-points) on 4 vCPUs (AMD EPYC), summing to 54 s.", "r²SCAN relaxation (5 atoms, 320 k-points, 5 steps): 18 s on 4 vCPUs (AMD EPYC).", "r²SCAN relaxation (5 atoms, 768 k-points, 6 steps): 16 s on 16 vCPUs (AMD EPYC).", "r²SCAN single point with band energies (5 atoms, 432 k-points, bands at 326 k-points): 15 s on 16 vCPUs (AMD EPYC).", "Together these used 14 vCPU-minutes."]}}